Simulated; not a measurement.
{"formula": "DyMnSi", "space_group": "Pnma", "property": "magnetic ground state among collinear orders", "method": {"name": "r²SCAN", "program": "our DFT code", "known_error": "On metals of V to Ni other than oxides and halides in our tests, it told rightly whether a magnet has a net moment or is an antiferromagnet in 82 of 96, made strong magnets' net moments 14% too large on average, and gave moments to 13 of 22 that have no magnetic order. Its competing phases and elements may have used any of our builds. Put on one zero, their energies agreed within 0.13 meV per atom in nine of ten, but about one magnetic run in fifty ended in another state."}, "notes": ["The moments are spins alone, and a site's is that within a sphere whose radius is about 0.4 of its atom's shortest bond.", "A real form can lie above another if it is made at high pressure or temperature. DFT can also misrank two forms, as r²SCAN puts rutile above anatase, and hcp Co above bcc.", "Dy is calculated as trivalent, with its 4f electrons held in the core, so their moment and levels are left out. Its PAW file is pslibrary's, regenerated with an added f projector that was set by agreement with VASP.", "r²SCAN can give a metal moments that are too large, or that the real one lacks, and can choose the wrong order.", "r²SCAN's large moments on Mn made several metals' volumes over 5% too large in our tests."], "caution": "Some of these results are doubtful; see the notes after them.", "structure": {"cell": {"a": 6.964, "b": 4.121, "c": 7.931}, "sites": [["Dy", "4c", 0.0171, 0.25, 0.1844], ["Mn", "4c", 0.1456, 0.25, 0.5626], ["Si", "4c", 0.2796, 0.25, 0.8865]], "relaxed_in": "r²SCAN", "starting_structure": "a calculated one from the Materials Project"}, "values": {"magnetic_order_without_4f_moments": "antiferromagnetic", "kind_of_order_is_decided_in_this_method": true, "net_moment_without_4f_moments_μB_per_formula_unit": 0.0, "site_moments_without_4f_moments_μB": {"Dy": [0.05, -0.05], "Mn": [3.62, -3.62]}, "list_of_orders": [{"order": "the ground state's order (spins opposed in all of the Mn–Mn pairs at 2.94 Å and none at 4.72 Å)", "energy_meV_per_magnetic_atom": -95}, {"order": "spins opposed in all of the Mn–Mn pairs at 2.94 Å and half at 4.72 Å", "energy_meV_per_magnetic_atom": -84}, {"order": "spins opposed in all of the Mn–Mn pairs at 2.94 Å and all at 4.72 Å", "energy_meV_per_magnetic_atom": -76}, {"order": "spins opposed in half of the Mn–Mn pairs at 2.94 Å and half at 4.72 Å", "energy_meV_per_magnetic_atom": -64}, {"order": "parallel spins", "energy_meV_per_magnetic_atom": 0}]}, "measured": ["The measured ordered moment of its Dy atoms is 9.1 ± 0.2 μB, at 2 K, by neutron diffraction, on a powder (Welter et al., Journal of Magnetism and Magnetic Materials, 1999). The calculation holds the 4f electrons of Dy in the core, and so leaves out their moments.", "The measured ordered moment of its Mn atoms is 3.2 ± 0.1 μB, at 2 K, by neutron diffraction, on a powder (Welter et al., Journal of Magnetism and Magnetic Materials, 1999). The order that was measured isn't listed here, so this moment says nothing for or against the calculated order.", "An ordered moment that is measured by neutrons includes the orbital part, and in an antiferromagnet is lowered by zero-point fluctuations of the spins, while a calculated one is the spin within a sphere."], "ground_state": {"method": "r²SCAN", "program": "our DFT code", "energy_above_hull_meV_per_atom": 7}, "notes_on_the_results": {"notes": ["By their coarse meshes of k-points, the list's energies can be several meV off.", "The crystal lies 7 meV per atom above another structure of this formula, one built by analogy with a form of YMnSi, in space group P4/nmm.", "Spins are opposed in all of the Mn–Mn pairs at 3.06 Å and in none at 4.12 Å. The spins form alternating (010) layers, 2.1 Å apart.", "This is the lowest state found from 12 collinear starts. The list's distances and energies, per Mn, are from rougher runs with fewer k-points, on the structure relaxed from parallel spins. With the two compared states relaxed and with the full k-points, this state lies 132 meV per Mn below parallel spins. The list leaves out further states, from −59 up.", "By our own fit to the orders' energies, the couplings compete. So a non-collinear order, which this search leaves out, may be lower."]}}